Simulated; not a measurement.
{"material": "amorphous Al₅₀B₅₀ oxide", "family": "silicate glasses and oxynitrides", "design": {"base": "Al", "second": "B", "second_percent": 50, "third": null, "third_percent": 0, "fourth": null, "fourth_percent": 0, "nitrogen": 0}, "nominal_atomic_percent": {"Al": 20.0, "B": 20.0, "O": 60.0}, "method": "One cell of this glass, which learned potentials quenched from the melt and DFT then relaxed. One cell's values scatter about the glass's. Springs kept the hot anions from pairing. So fast a quench leaves more disorder than a real glass has, and the composition may really crystallise or unmix. VASP then calculated the cells in r²SCAN+rVV10 at one k-point, without spin. A learned potential proposes how the ions follow a strain or a field, and directions in which it slides are pinned. That can leave one cell's modulus a fifth too high. The moduli are Voigt's averages, an upper bound. Neighbours are counted within 1.32 times the cation's usual distance to its three nearest anions, and their means are over the cations. The mean bond length averages each kind of bond's median. The formation energy is from the elements' crystals and molecules, with no correction. The electrons' responses are plain r²SCAN's. The spectrum is of independent electrons on a finer mesh, with the empty bands raised by HSE06's shift. Tauc's line is fitted where α is 30,000 to 200,000 per cm, and no gap is given where it ends well below the cells' lowest transitions. The index is at 633 nm, from ε∞ in a finite field, with that spectrum's dispersion.", "check_against_measurements": {"summary": "Against measurements on dense films and bulk glasses of oxides and oxynitrides, this method's mean error, and its root-mean-square error in a change, were: density 1% low and 5% (45 cases); Young's modulus 18% low and 21% (29 cases); index 1% high and 3% (34 cases); dielectric constant κ 3% low and 37% (76 cases); Tauc gap 13% low and 23% (31 cases, and 1 with no value). Over amorphous materials of all sorts, they were 1% high and 2% for 50 bond lengths, and 1% high and 13% for 53 coordination numbers. No formation energy or thermal conductivity was compared.", "properties": {"density": {"bar": "met", "least_change_taken_as_resolved": "12%"}, "Young's modulus": {"bar": "missed, with an error in a change of 21% (23% among films), against a bar of 11% and 64% for predicting no change", "least_change_taken_as_resolved": "26%"}, "refractive index": {"bar": "missed, with an error in a change of 4.1% among films, against a bar of 3.5% and 19% for predicting no change", "least_change_taken_as_resolved": "7%"}, "dielectric constant κ": {"bar": "missed, with an error in a change of 37% (45% among films), against a bar of 15% and 90% for predicting no change", "least_change_taken_as_resolved": "45%"}, "Tauc gap": {"bar": "missed, with an error in a change of 23%, against a bar of 9% and 39% for predicting no change", "least_change_taken_as_resolved": "26%"}, "mean bond length": {"bar": "missed, with an error in a change of 2.7% among films, against a bar of 2% and 22% for predicting no change", "least_change_taken_as_resolved": "4%"}, "mean coordination number": {"bar": "missed, with an error in a change of 13% (15% among films), against a bar of 10% and 69% for predicting no change", "least_change_taken_as_resolved": "17%"}}}, "atoms_in_the_cell": {"Al": 20, "B": 20, "O": 60}, "density_g_per_cm3": 2.534, "youngs_modulus_gpa": 95.62, "mean_coordination": 3.8, "mean_bond_length_angstrom": 1.625, "formation_energy_ev_per_atom": -2.855, "static_dielectric_constant": 5.824, "refractive_index": 1.577, "tauc_gap_ev": 6.915, "bulk_modulus_gpa": 58.832, "shear_modulus_gpa": 38.898, "electronic_dielectric_constant": 2.456, "hse06_gap_between_levels_at_gamma_ev": 6.282, "failures": [], "structure_from_the_learned_potential": {"cubic_cell_side_angstrom": 10.445, "positions_angstrom": {"Al": [[9.027, 8.52, 5.354], [8.688, 8.178, 8.839], [1.013, 3.65, 6.701], [7.808, 5.384, 0.318], [4.656, 1.523, 4.459], [4.203, 7.234, 4.172], [6.637, 9.829, 3.597], [10.077, 0.503, 9.763], [4.952, 4.593, 5.277], [3.152, 2.108, 6.536], [5.188, 0.369, 8.529], [9.901, 5.397, 4.522], [2.129, 6.938, 9.177], [2.109, 4.863, 3.887], [0.353, 10.268, 2.371], [1.504, 0.478, 5.282], [1.804, 7.225, 1.903], [1.057, 7.917, 4.43], [3.83, 4.365, 8.416], [10.396, 9.628, 7.355]], "B": [[3.249, 7.641, 6.429], [10.046, 6.257, 10.285], [10.053, 5.377, 1.705], [5.337, 3.312, 2.429], [6.81, 0.841, 6.05], [5.99, 8.305, 8.435], [5.412, 6.382, 6.908], [8.829, 3.897, 7.63], [1.463, 2.217, 2.871], [6.248, 5.632, 2.855], [2.533, 0.084, 8.212], [7.624, 5.19, 6.139], [8.225, 0.205, 1.411], [5.706, 3.677, 10.238], [4.374, 8.867, 2.354], [1.225, 2.589, 0.308], [8.695, 1.469, 7.246], [1.761, 9.384, 10.412], [5.684, 10.367, 0.835], [2.558, 4.833, 0.325]], "O": [[10.168, 9.2, 9.122], [4.648, 9.518, 1.186], [0.91, 4.681, 5.274], [4.981, 9.21, 3.536], [4.912, 9.102, 8.282], [9.952, 7.13, 4.867], [4.588, 7.36, 6.08], [8.21, 2.666, 7.637], [6.882, 4.249, 9.916], [1.329, 2.025, 6.098], [6.25, 0.739, 4.756], [9.061, 0.019, 2.452], [2.483, 10.021, 9.456], [8.561, 0.55, 0.181], [3.138, 5.517, 9.626], [3.65, 5.468, 4.488], [6.043, 6.993, 7.98], [2.158, 3.568, 0.044], [3.497, 7.832, 2.509], [0.643, 1.94, 9.748], [3.537, 0.997, 7.947], [5.681, 0.65, 10.187], [5.767, 4.31, 3.375], [4.587, 5.219, 7.099], [10.147, 4.02, 7.707], [2.078, 8.058, 0.197], [8.184, 0.879, 6.099], [0.05, 6.648, 1.276], [2.609, 7.419, 7.584], [6.355, 5.718, 5.854], [3.284, 0.74, 5.21], [1.664, 10.162, 7.235], [7.698, 8.849, 4.426], [8.714, 6.773, 9.944], [5.299, 3.632, 1.125], [4.921, 2.104, 2.864], [10.02, 4.797, 2.879], [5.72, 6.698, 3.434], [4.837, 3.282, 9.275], [2.657, 8.061, 5.242], [9.063, 8.418, 7.094], [1.037, 8.755, 2.879], [2.198, 3.177, 3.413], [7.1, 8.798, 9.065], [0.913, 2.197, 1.614], [9.561, 4.85, 0.494], [8.385, 4.817, 5.103], [9.658, 0.764, 7.894], [7.994, 4.993, 7.433], [0.213, 9.548, 5.402], [7.166, 5.678, 1.877], [2.413, 5.514, 1.45], [0.526, 6.329, 9.302], [1.145, 0.985, 3.525], [2.617, 3.584, 7.447], [4.524, 2.901, 5.592], [6.058, 0.926, 7.133], [0.858, 10.131, 0.68], [1.509, 6.46, 3.512], [6.821, 10.371, 1.788]]}}, "structure_relaxed_by_dft": {"cubic_cell_side_angstrom": 10.399, "positions_angstrom": {"Al": [[8.945, 8.471, 5.353], [8.651, 8.113, 8.833], [0.984, 3.643, 6.716], [7.837, 5.246, 0.284], [4.629, 1.525, 4.423], [4.217, 7.251, 4.134], [6.601, 9.774, 3.57], [10.026, 0.514, 9.734], [4.954, 4.595, 5.23], [3.133, 2.128, 6.498], [5.148, 0.428, 8.497], [9.86, 5.362, 4.509], [2.176, 6.925, 9.151], [2.114, 4.853, 3.918], [0.322, 10.231, 2.39], [1.483, 0.475, 5.285], [1.77, 7.188, 1.901], [1.024, 7.878, 4.421], [3.845, 4.369, 8.356], [10.345, 9.558, 7.34]], "B": [[3.244, 7.652, 6.396], [10.049, 6.17, 10.218], [10.031, 5.307, 1.7], [5.289, 3.301, 2.376], [6.775, 0.803, 6.003], [5.974, 8.297, 8.449], [5.409, 6.403, 6.854], [8.745, 3.864, 7.607], [1.458, 2.226, 2.877], [6.231, 5.611, 2.78], [2.509, 0.097, 8.177], [7.584, 5.167, 6.115], [8.162, 0.232, 1.419], [5.727, 3.576, 10.158], [4.304, 8.859, 2.333], [1.248, 2.589, 0.302], [8.653, 1.423, 7.197], [1.737, 9.361, 10.386], [5.621, 10.37, 0.837], [2.603, 4.811, 0.33]], "O": [[10.127, 9.143, 9.109], [4.563, 9.542, 1.181], [0.909, 4.668, 5.284], [4.933, 9.165, 3.523], [4.896, 9.1, 8.3], [9.879, 7.089, 4.865], [4.591, 7.391, 6.033], [8.144, 2.627, 7.528], [6.988, 3.998, 9.917], [1.301, 2.025, 6.098], [6.222, 0.74, 4.705], [8.983, 0.037, 2.478], [2.448, 10.004, 9.424], [8.511, 0.59, 0.195], [3.199, 5.506, 9.593], [3.655, 5.491, 4.464], [6.036, 6.998, 7.945], [2.215, 3.542, 0.039], [3.447, 7.81, 2.491], [0.653, 1.939, 9.7], [3.503, 1.021, 7.911], [5.634, 0.718, 10.153], [5.733, 4.298, 3.32], [4.587, 5.232, 7.042], [10.061, 4.008, 7.712], [2.062, 8.035, 0.211], [8.152, 0.786, 6.066], [0.051, 6.59, 1.268], [2.63, 7.421, 7.563], [6.348, 5.752, 5.786], [3.263, 0.753, 5.19], [1.652, 10.103, 7.19], [7.6, 8.759, 4.431], [8.703, 6.654, 9.858], [5.225, 3.628, 1.066], [4.884, 2.09, 2.819], [9.957, 4.738, 2.875], [5.7, 6.692, 3.33], [4.878, 3.258, 9.144], [2.625, 8.05, 5.214], [9.0, 8.359, 7.092], [0.995, 8.708, 2.868], [2.206, 3.178, 3.427], [7.081, 8.755, 9.117], [0.919, 2.218, 1.614], [9.594, 4.756, 0.473], [8.365, 4.751, 5.109], [9.615, 0.745, 7.873], [7.889, 4.954, 7.424], [0.174, 9.504, 5.387], [7.168, 5.617, 1.814], [2.418, 5.498, 1.445], [0.597, 6.257, 9.258], [1.124, 0.991, 3.53], [2.607, 3.607, 7.408], [4.515, 2.91, 5.549], [6.017, 0.91, 7.08], [0.827, 10.105, 0.702], [1.467, 6.416, 3.508], [6.757, 10.332, 1.78]]}}, "run_times": ["melt and quench on the learned potential PET-MAD-S 1.6, 4 runs (100 atoms): 7,125 to 7,289 s each on 4 vCPUs (AMD EPYC).", "r²SCAN+rVV10 relaxation in VASP, 6 runs (100 atoms): 198 to 634 s each on 16 vCPUs (AMD EPYC, Intel Xeon).", "r²SCAN response to a field in VASP, 4 runs (100 atoms): 529 to 876 s each on 16 vCPUs (AMD EPYC, Intel Xeon).", "r²SCAN+rVV10 force constants in VASP, 4 runs (100 atoms): 383 to 854 s each on 16 vCPUs (AMD EPYC, Intel Xeon).", "r²SCAN+rVV10 elastic constants in VASP, 5 runs (100 atoms): 502 to 876 s each on 16 vCPUs (AMD EPYC, Intel Xeon).", "HSE06 levels in VASP, 4 runs (100 atoms): 110 to 134 s each on 16 vCPUs (AMD EPYC, Intel Xeon).", "r²SCAN optical spectrum in VASP, 4 runs (100 atoms): 277 to 519 s each on 16 vCPUs (AMD EPYC, Intel Xeon).", "melt and quench on the learned potential PET-MAD-S 1.6 (with VASP's single points, to correct its pressure), 2 runs (100 atoms): 4,114 to 4,226 s each on 4 vCPUs (Intel Xeon).", "r²SCAN response to a field in VASP (again, by damped steps, as the Born charges had missed their sum rule) (100 atoms): 1,241 s on 16 vCPUs (AMD EPYC).", "r²SCAN+rVV10 elastic constants in VASP, with no result: 786 s on 16 vCPUs (AMD EPYC)."]}